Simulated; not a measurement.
{"formula": "SiI4", "space_group": "Pa-3", "property": "formation and cohesive energy", "units": {"formation energy": "eV per atom", "cohesive energy": "eV per atom"}, "notes": ["The measured volume is a single paper's, mostly at room temperature, and other papers' can differ from it by 1 or 2%.", "These energies are for 0 K, without zero-point motion, and without spin–orbit coupling unless their method names it.", "The starting structure is a measured one from the Crystallography Open Database, with 40 atoms in the primitive cell.", "A method without structure_from relaxed the crystal itself. Its time sums all of its runs on this crystal, with any search of magnetic orders. A method with structure_from starts from that ground state, whose runs its time leaves out, and so does one with relaxed_again_from, which then relaxes the crystal by its own method. Runs on elements and free atoms, which many crystals share, are mostly left out too. Machines differ, so like runs' times can differ severalfold. K-points are counted before symmetry."], "caution": "Some of these results are doubtful; see the notes after them.", "calculated": {"learned potentials": [{"method": "MACE-MPA-0 (a learned potential that was trained on PBE), at its own relaxed structure and not DFT's", "program": "UPET 0.3.1; MACE 0.3.16; ASE 3.30", "values": {"formation energy": -0.371}, "vCPU_hours": 0.32, "longest_run": "The learned potentials MACE-MPA-0, PET-MAD, PET-OMat and PET-OMATPES, relaxation in each (40 atoms): 38 s on 4 vCPUs (Intel Xeon)", "time_is_shared_with": ["PET-MAD", "PET-OMat"]}, {"method": "PET-MAD (a learned potential that was trained on r²SCAN), at its own relaxed structure and not DFT's", "program": "UPET 0.3.1; MACE 0.3.16; ASE 3.30", "values": {"formation energy": -0.433}, "vCPU_hours": 0.32, "longest_run": "The learned potentials MACE-MPA-0, PET-MAD, PET-OMat and PET-OMATPES, relaxation in each (40 atoms): 38 s on 4 vCPUs (Intel Xeon)", "time_is_shared_with": ["PET-OMat", "MACE-MPA-0"]}, {"method": "PET-OMat (a learned potential that was trained on PBE), at its own relaxed structure and not DFT's", "program": "UPET 0.3.1; MACE 0.3.16; ASE 3.30", "values": {"formation energy": -0.38}, "vCPU_hours": 0.32, "longest_run": "The learned potentials MACE-MPA-0, PET-MAD, PET-OMat and PET-OMATPES, relaxation in each (40 atoms): 38 s on 4 vCPUs (Intel Xeon)", "time_is_shared_with": ["PET-MAD", "MACE-MPA-0"]}], "the local density approximation": [{"method": "LDA", "program": "our DFT code", "notes": ["Its PAW files were made for PBE, and in tests two programs' LDA formation energies typically differed by 0.01 eV per atom, and by 0.02 in oxides."], "values": {"formation energy": -0.302}, "volume_above_measured_percent": -12.6, "vCPU_hours": 0.42, "longest_run": "Our DFT code, LDA single point (40 atoms, 2×2×2 k-mesh, spin-polarised): 82 s on 4 vCPUs (AMD EPYC)"}], "GGAs": [{"method": "BLYP", "program": "our DFT code", "caution": "Some of these results are doubtful; see the notes after them.", "values": {"formation energy": -0.423}, "volume_above_measured_percent": 527.7, "vCPU_hours": 3.4, "longest_run": "Our DFT code, BLYP relaxation (40 atoms, 2×2×2 k-mesh, 25 steps): 9.7 min on 16 vCPUs (Intel Xeon)"}, {"method": "PBE", "program": "VASP 6.6.1", "caution": "Some of these results are doubtful; see the notes after them.", "values": {"formation energy": -0.379}, "volume_above_measured_percent": 31.9}, {"method": "PBE", "program": "our DFT code", "caution": "Some of these results are doubtful; see the notes after them.", "values": {"formation energy": -0.381}, "volume_above_measured_percent": 31.3, "vCPU_hours": 0.44, "longest_run": "Our DFT code, PBE single point (40 atoms, 2×2×2 k-mesh, spin-polarised): 85 s on 4 vCPUs (AMD EPYC)"}, {"method": "PBEsol", "program": "our DFT code", "values": {"formation energy": -0.33}, "volume_above_measured_percent": -1.5, "vCPU_hours": 0.39, "longest_run": "Our DFT code, PBEsol single point (40 atoms, 2×2×2 k-mesh, spin-polarised): 87 s on 4 vCPUs (AMD EPYC)"}, {"method": "PBEsol", "program": "VASP 6.6.1", "values": {"formation energy": -0.328}, "volume_above_measured_percent": -1.3}, {"method": "revPBE", "program": "our DFT code", "caution": "Some of these results are doubtful; see the notes after them.", "values": {"formation energy": -0.444}, "volume_above_measured_percent": 123.1, "vCPU_hours": 1.1, "longest_run": "Our DFT code, revPBE relaxation (40 atoms, 2×2×2 k-mesh, 23 steps): 2.4 min on 16 vCPUs (AMD EPYC)"}, {"method": "RPBE", "program": "our DFT code", "caution": "Some of these results are doubtful; see the notes after them.", "values": {"formation energy": -0.448}, "volume_above_measured_percent": 79.8, "vCPU_hours": 0.8, "longest_run": "Our DFT code, RPBE single point (40 atoms, 2×2×2 k-mesh, spin-polarised): 87 s on 4 vCPUs (AMD EPYC)"}], "GGAs with dispersion forces": [{"method": "BEEF-vdW", "program": "VASP 6.6.1", "values": {"formation energy": -0.384}, "volume_above_measured_percent": 20.3}, {"method": "optB86b-vdW", "program": "VASP 6.6.1", "values": {"formation energy": -0.318}, "volume_above_measured_percent": -4.4}, {"method": "optB88-vdW", "program": "VASP 6.6.1", "values": {"formation energy": -0.319}, "volume_above_measured_percent": -2.9}, {"method": "PBE+D3", "program": "our DFT code", "values": {"formation energy": -0.323}, "volume_above_measured_percent": -4.7, "vCPU_hours": 0.33, "longest_run": "Our DFT code, PBE+D3 single point (40 atoms, 2×2×2 k-mesh, spin-polarised): 84 s on 4 vCPUs (AMD EPYC)"}, {"method": "rev-vdW-DF2", "program": "VASP 6.6.1", "values": {"formation energy": -0.317}, "volume_above_measured_percent": -4.0}, {"method": "revPBE+D3", "program": "our DFT code", "values": {"formation energy": -0.316}, "volume_above_measured_percent": -7.8, "vCPU_hours": 0.37, "longest_run": "Our DFT code, revPBE+D3 single point (40 atoms, 2×2×2 k-mesh, spin-polarised): 89 s on 4 vCPUs (AMD EPYC)"}, {"method": "rVV10", "program": "VASP 6.6.1", "values": {"formation energy": -0.295}, "volume_above_measured_percent": -4.4}, {"method": "vdW-DF-cx", "program": "VASP 6.6.1", "values": {"formation energy": -0.315}, "volume_above_measured_percent": -5.4}, {"method": "vdW-DF2", "program": "VASP 6.6.1", "values": {"formation energy": -0.314}, "volume_above_measured_percent": 8.4}, {"method": "vdW-DF3-opt2", "program": "VASP 6.6.1", "values": {"formation energy": -0.309}, "volume_above_measured_percent": -6.3}, {"method": "BEEF-vdW, with its ensemble's spread", "program": "VASP 6.6.1", "relaxed_again_from": "r²SCAN+rVV10", "uncertainty_of_the_calculation": {"formation energy": 0.07}, "values": {"formation energy": -0.384}}], "meta-GGAs": [{"method": "LAK", "program": "VASP 6.6.1", "values": {"formation energy": -0.374}, "volume_above_measured_percent": 3.6}, {"method": "MS2", "program": "VASP 6.6.1", "values": {"formation energy": -0.347}, "volume_above_measured_percent": 13.9}, {"method": "revTPSS", "program": "VASP 6.6.1", "notes": ["In our tests this functional took one or more elements, which it isn't run on, to energies that seem too low by over 0.1 eV per atom. A compound could do the same."], "caution": "Some of these results are doubtful; see the notes after them.", "values": {"formation energy": -0.402}, "volume_above_measured_percent": 64.2}, {"method": "r²SCAN", "program": "our DFT code", "values": {"formation energy": -0.432, "cohesive energy": 2.37}, "volume_above_measured_percent": 8.4, "vCPU_hours": 0.59, "longest_run": "Our DFT code, r²SCAN relaxation (40 atoms, 2×2×2 k-mesh, 6 steps): 2.1 min on 4 vCPUs (Intel Xeon 6975P-C)"}, {"method": "r²SCAN", "program": "VASP 6.6.1", "values": {"formation energy": -0.432, "cohesive energy": 2.36}, "volume_above_measured_percent": 8.4}, {"method": "r²SCAN", "program": "ABINIT 10.8.3", "values": {"formation energy": -0.422}, "volume_above_measured_percent": 8.0}, {"method": "r²SCAN+D3", "program": "our DFT code", "values": {"formation energy": -0.408}, "volume_above_measured_percent": -0.7, "vCPU_hours": 0.39, "longest_run": "Our DFT code, r²SCAN+D3 relaxation (40 atoms, 2×2×2 k-mesh, 6 steps): 26 s on 16 vCPUs (AMD EPYC)"}, {"method": "r²SCAN+D4", "program": "our DFT code", "values": {"formation energy": -0.414}, "volume_above_measured_percent": 0.9, "vCPU_hours": 0.57, "longest_run": "Our DFT code, r²SCAN+D4 single point with band energies (40 atoms, 2×2×2 k-mesh, bands at 6 k-points): 64 s on 16 vCPUs (AMD EPYC)"}, {"method": "r²SCAN+rVV10", "program": "our DFT code", "values": {"formation energy": -0.4, "cohesive energy": 2.53}, "volume_above_measured_percent": -3.2, "vCPU_hours": 0.42, "longest_run": "Our DFT code, r²SCAN+rVV10 relaxation (40 atoms, 2×2×2 k-mesh, 6 steps): 23 s on 16 vCPUs (AMD EPYC)"}, {"method": "r²SCAN-L", "program": "VASP 6.6.1", "notes": ["In our tests this functional took one or more elements, which it isn't run on, to energies that seem too low by over 0.1 eV per atom. A compound could do the same."], "values": {"formation energy": -0.396}, "volume_above_measured_percent": 6.5}, {"method": "SCAN", "program": "VASP 6.6.1", "values": {"formation energy": -0.38}, "volume_above_measured_percent": 4.9}, {"method": "r²SCAN+rVV10, corrected for spin–orbit coupling", "program": "our DFT code", "structure_from": "r²SCAN+rVV10", "spin_orbit_shift_from": {"formation energy": "r²SCAN+rVV10+SOC in our DFT code", "cohesive energy": "r²SCAN+rVV10+SOC in our DFT code"}, "values": {"formation energy": -0.388}, "vCPU_hours": 0.32, "longest_run": "Our DFT code, r²SCAN+rVV10+SOC single point with band energies (40 atoms, 4 k-points, bands at 4 k-points): 38 s on 16 vCPUs (AMD EPYC)"}, {"method": "r²SCAN, corrected for spin–orbit coupling", "program": "our DFT code", "structure_from": "r²SCAN", "spin_orbit_shift_from": {"formation energy": "r²SCAN+SOC in our DFT code", "cohesive energy": "r²SCAN+SOC in our DFT code"}, "values": {"formation energy": -0.42}, "vCPU_hours": 0.63, "longest_run": "Our DFT code, r²SCAN+SOC single point with band energies (40 atoms, 4 k-points, bands at 4 k-points): 7.0 min on 4 vCPUs (Intel Xeon Platinum 8259CL)"}], "hybrid functionals": [{"method": "B3LYP", "program": "our DFT code", "caution": "Some of these results are doubtful; see the notes after them.", "values": {"formation energy": -0.474}, "volume_above_measured_percent": 365.4, "vCPU_hours": 28, "longest_run": "Our DFT code, B3LYP relaxation (40 atoms, 4 k-points, 17 steps): 45 min on 32 vCPUs (Intel Xeon)"}, {"method": "HSE06", "program": "our DFT code", "caution": "Some of these results are doubtful; see the notes after them.", "values": {"formation energy": -0.457}, "volume_above_measured_percent": 26.8, "vCPU_hours": 2.8, "longest_run": "Our DFT code, HSE06 relaxation (40 atoms, 4 k-points, 7 steps): 2.5 min on 32 vCPUs (AMD EPYC)"}, {"method": "HSE06", "program": "VASP 6.6.1", "caution": "Some of these results are doubtful; see the notes after them.", "values": {"formation energy": -0.461}, "volume_above_measured_percent": 31.4}, {"method": "HSE06+D3", "program": "our DFT code", "values": {"formation energy": -0.393}, "volume_above_measured_percent": -8.4, "vCPU_hours": 2.2, "longest_run": "Our DFT code, HSE06+D3 relaxation (40 atoms, 4 k-points, 5 steps): 2.7 min on 32 vCPUs (Intel Xeon)"}, {"method": "HSEsol", "program": "our DFT code", "values": {"formation energy": -0.422}, "volume_above_measured_percent": 2.4, "vCPU_hours": 14, "longest_run": "Our DFT code, HSEsol relaxation (40 atoms, 4 k-points, 5 steps): 23 min on 32 vCPUs (AMD EPYC)"}, {"method": "PBE0", "program": "our DFT code", "caution": "Some of these results are doubtful; see the notes after them.", "values": {"formation energy": -0.462}, "volume_above_measured_percent": 27.1, "vCPU_hours": 1.9, "longest_run": "Our DFT code, r²SCAN relaxation (40 atoms, 2×2×2 k-mesh, 6 steps): 2.1 min on 4 vCPUs (Intel Xeon 6975P-C)"}, {"method": "r²SCAN0", "program": "our DFT code", "values": {"formation energy": -0.488}, "volume_above_measured_percent": 8.2, "vCPU_hours": 2.3, "longest_run": "Our DFT code, r²SCAN0 relaxation (40 atoms, 4 k-points, 5 steps): 2.2 min on 32 vCPUs (AMD EPYC)"}, {"method": "r²SCANh", "program": "our DFT code", "values": {"formation energy": -0.458}, "volume_above_measured_percent": 8.6, "vCPU_hours": 2.5, "longest_run": "Our DFT code, r²SCANh relaxation (40 atoms, 4 k-points, 5 steps): 3.0 min on 32 vCPUs (Intel Xeon)"}, {"method": "HSE06, corrected for spin–orbit coupling", "program": "our DFT code", "structure_from": "HSE06", "spin_orbit_shift_from": {"formation energy": "r²SCAN+SOC in our DFT code"}, "caution": "Some of these results are doubtful; see the notes after them.", "values": {"formation energy": -0.445}, "vCPU_hours": 4.1, "longest_run": "Our DFT code, HSE06+SOC single point with band energies (40 atoms, 4 k-points, bands at 1 k-point): 6.8 min on 32 vCPUs (AMD EPYC)"}], "quantum Monte Carlo and coupled clusters": [{"method": "diffusion Monte Carlo", "program": "QMCPACK 4.4.0; Quantum ESPRESSO 7.5", "structure_from": "r²SCAN+rVV10", "uncertainty_of_the_calculation": {"cohesive energy": 0.07}, "notes": ["Spin–orbit coupling, which is left out, lowers the free atoms by about 0.26 eV per atom, by measured or calculated levels, so the cohesive energy of SiI₄ is too high by up to about that much, here and in a functional alike."], "values": {"cohesive energy": 2.47}}]}, "without_a_value": [{"methods": ["AM05 in VASP"], "why": "It gave no result. It was stopped before it finished."}, {"methods": ["OFR2 in VASP"], "why": "It gave no result. The electrons did not reach self-consistency."}, {"methods": ["AFQMC on cohesion"], "why": "Our set-up doesn't run it: Its cell has over 96 electrons to be walked, which is too many for the memory that a run is given here, in the larger basis that a cohesive energy needs."}, {"methods": ["the RPA on formation and cohesion"], "why": "Our set-up doesn't run it: For the cell of this crystal, with 40 atoms in 1863 Å³, one of the RPA's runs could outlast the 20 hours on 32 vCPUs that a run is given here. The time also goes by a cell's electrons and its symmetry."}], "notes_on_the_results": {"notes_on_several_methods": [{"methods": ["BLYP", "revPBE", "RPBE", "revTPSS", "B3LYP"], "note": "Its relaxation moved far from the starting structure, so its bonding may differ from the real crystal's."}, {"methods": ["BLYP", "PBE", "revPBE", "RPBE", "revTPSS", "B3LYP", "HSE06", "PBE0", "HSE06, corrected for spin–orbit coupling"], "note": "Its layers, chains or molecules are all but unbound in this functional, so its volume probably depends on where the relaxation stopped."}]}}